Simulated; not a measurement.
{"formula": "Zr2MoPd", "space_group": "P4/mmm", "property": "orbital make-up of the electronic states", "method": {"name": "r²SCAN, with Löwdin's projections of the states", "program": "our DFT code", "known_error": "In our tests on 61 crystals, our DFT code and VASP agreed within 0.05 eV on a centre and 1 point on a share nine times in ten, but another choice of orbitals often changes a share by 10 to 60% of itself, and typically moves a centre by 0.1 eV, or by 0.3 for an early metal's d and 0.7 for a metal's p."}, "notes": ["Our DFT code projects the states on free atoms' orbitals, made orthogonal by Löwdin's method, and our own script averages over energy, so counts and shares are approximate.", "A shell's centre is the mean energy of the middle 80% of its filled states, over all its element's atoms, and its marks are the means around their 10% and 90% points. Its count includes its share of the bonds, so a formally empty shell has one too.", "Energies are from the Fermi level, and states are counted down to −12 eV, or −17 for Zr 4d and Mo 4d. A shell may have gaps between its marks, so its centre is a mean and needn't be a level. Weight in a distant band can pull a mark far out, and the centre too.", "Densities of states are of both spins, and are converged to about 5%, except beside narrow peaks and in dips. Those at the Fermi level are averaged over about 0.1 eV, so beside a steep edge they take in its tail.", "The rest of the states lies in shells that aren't named, such as most elements' outer s, or in no orbital, as between the atoms. Most metals' empty p shells aren't projected on, so their neighbours' counts and shares take in part of that weight."], "caution": "The crystal's structure or ground state is in some doubt; see the notes after the results.", "values": {"filled_shells": {"Zr 4d": {"electrons_per_atom": 2.9, "centre_eV": -2.05, "lower_mark_eV": -4.2, "upper_mark_eV": -0.5}, "Mo 4d": {"electrons_per_atom": 5.4, "centre_eV": -1.58, "lower_mark_eV": -3.2, "upper_mark_eV": -0.5}, "Pd 4d": {"electrons_per_atom": 9.2, "centre_eV": -3.75, "lower_mark_eV": -4.5, "upper_mark_eV": -2.2}}, "states_at_the_fermi_level_per_eV_per_atom": 0.61, "mean_states_per_eV_per_atom_in_ranges_from_the_fermi_level": {"−1.5 to 0 eV": 1.05, "−0.3 to 0 eV": 0.59, "0 to 0.3 eV": 0.57, "0 to 1.5 eV": 0.71}, "shares_at_the_fermi_level_percent": {"Mo 4d": 40, "Zr 4d": 40, "Pd 4d": 5, "the rest": 15}, "states_at_the_fermi_level_per_eV_per_atom_of_its_element": {"Zr 4d": 0.48, "Mo 4d": 0.96, "Pd 4d": 0.13}}, "structure": {"cell": {"a": 3.353, "c": 6.594}, "sites": [["Zr", "2g", 0, 0, 0.2407], ["Mo", "1c", 0.5, 0.5, 0], ["Pd", "1d", 0.5, 0.5, 0.5]], "relaxed_in": "r²SCAN", "starting_structure": "a calculated one from the Open Quantum Materials Database"}, "ground_state": {"method": "r²SCAN", "program": "our DFT code", "energy_above_hull_meV_per_atom": 0, "magnetic_order": "none"}, "notes_on_the_results": {"notes": ["Within 1.5 eV of the Fermi level the density of states, per eV and atom and averaged over about 0.1 eV, is highest (1.43) at −1.15 eV. It stays above half of that from −2.03 to −0.38 eV, which reaches beyond those 1.5 eV. Within 1.5 eV of the Fermi level it is lowest (0.45) at +1.40 eV.", "The remaining notes are on the crystal's structure and ground state.", "Learned potentials relaxed some other structures of this formula and put them higher, and DFT didn't calculate them, so one may still be lower."]}, "run_times": {"this_property": ["Our DFT code, r²SCAN single point with density of states (4 atoms, 726 k-points, 4,000-point k-mesh for the density of states): 23 s on 4 vCPUs (AMD EPYC)."]}}